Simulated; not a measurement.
{"formula": "Rb2CuVS4", "space_group": "Fddd", "property": "Seebeck coefficient against doping and temperature", "of": {"carriers": "holes"}, "method": {"name": "Boltzmann equation at a constant relaxation time, on HSE06's bands with spin–orbit coupling, as our own script fitted them to its levels and r²SCAN's", "program": "The DFT code and BoltzTraP2 26.3.1", "known_error": "In our only tests with gaps over 1 eV in r²SCAN, on three oxides and TiCoSb, whose gaps reach 2.2 eV, it fell short of all 14 measured coefficients, typically by a third."}, "notes": ["BoltzTraP2 interpolated the bands from 104 k-points that symmetry leaves distinct, and misses further points near the edges by about 3 meV.", "Each mass is that of one parabolic band with as many holes and the same conductivity or Seebeck coefficient.", "While one sign of carrier conducts, the coefficient depends on how the relaxation time changes with energy, and not on its length. The second set of values has scattering in proportion to the density of states, which in doped crystals missed measurements by more, nearly always falling short, and sometimes had the wrong sign.", "Doping only moves the Fermi level in the static crystal's bands, which is crude at 10²¹ per cm³. Phonon drag and polarons are left out, and whether the crystal can be so doped or so heated isn't calculated.", "The remaining notes are on the crystal's structure and ground state.", "r²SCAN+rVV10 puts Cu's and Ag's filled d levels too high, so such a compound's gap is typically 0.6 to 1.1 eV too narrow, and can close."], "caution": "Some of these results are doubtful; see the notes after them.", "structure": {"origin_choice": 2, "cell": {"a": 5.405, "b": 13.221, "c": 23.186}, "sites": [["Rb", "16g", 0.125, 0.125, 0.4462], ["Cu", "8a", 0.125, 0.125, 0.125], ["V", "8b", 0.125, 0.125, 0.625], ["S", "32h", 0.1073, 0.2801, 0.9286]], "relaxed_in": "r²SCAN+rVV10", "starting_structure": "a measured one from the Crystallography Open Database"}, "values": {"net_doping_per_cm3": [1e+18, 1e+19, 1e+20, 1e+21], "seebeck_coefficient_microvolt_per_K": {"300 K": [697, 499, 302, 112], "600 K": [763, 565, 367, 172], "900 K": [799, 600, 402, 205]}, "seebeck_coefficient_with_scattering_by_density_of_states_microvolt_per_K": {"300 K": [674, 477, 284, 113], "600 K": [749, 551, 353, 159], "900 K": [788, 590, 392, 196]}, "seebeck_coefficient_by_axis_microvolt_per_K": {"a": {"300 K": [706, 508, 310, 119], "600 K": [770, 571, 373, 177], "900 K": [804, 605, 407, 209]}, "b": {"300 K": [655, 456, 257, 58], "600 K": [712, 513, 315, 122], "900 K": [747, 549, 351, 155]}, "c": {"300 K": [665, 467, 271, 100], "600 K": [746, 548, 350, 162], "900 K": [785, 587, 389, 194]}}, "conductivity_over_relaxation_time_1e18_per_ohm_m_s": {"300 K": [0.014, 0.14, 1.4, 13], "600 K": [0.013, 0.13, 1.3, 12], "900 K": [0.012, 0.12, 1.2, 12]}, "conductivity_over_relaxation_time_by_axis_1e18_per_ohm_m_s": {"a": {"300 K": [0.035, 0.35, 3.5, 35], "600 K": [0.034, 0.34, 3.4, 33], "900 K": [0.033, 0.33, 3.2, 32]}, "b": {"300 K": [0.0068, 0.068, 0.65, 4.1], "600 K": [0.0042, 0.042, 0.41, 3.1], "900 K": [0.0031, 0.031, 0.3, 2.5]}, "c": {"300 K": [0.00067, 0.0067, 0.064, 0.48], "600 K": [0.0005, 0.005, 0.049, 0.45], "900 K": [0.00044, 0.0043, 0.043, 0.4]}}, "fermi_level_below_the_valence_band_top_eV": {"300 K": [-0.15, -0.09, -0.03, 0.06], "600 K": [-0.35, -0.23, -0.11, 0.03], "900 K": [-0.56, -0.38, -0.2, 0.0]}, "conductivity_mass_in_electron_masses": {"300 K": [2.0, 2.0, 2.0, 2.2], "600 K": [2.2, 2.2, 2.2, 2.3], "900 K": [2.3, 2.3, 2.4, 2.4]}, "seebeck_mass_in_electron_masses": {"300 K": [4.8, 4.8, 4.8, 4.1], "600 K": [4.0, 4.0, 4.0, 3.7], "900 K": [3.5, 3.5, 3.5, 3.3]}, "highest_power_factor_over_relaxation_time_1e10_W_per_m_K2_s": {"300 K": 19, "600 K": 36, "900 K": 49}, "doping_at_that_power_factor_per_cm3": {"300 K": 5e+20, "600 K": 1e+21, "900 K": 1e+21}, "seebeck_coefficient_at_that_power_factor_microvolt_per_K": {"300 K": 170, "600 K": 172, "900 K": 205}, "gap_of_these_bands_eV": 2.32}, "ground_state": {"method": "r²SCAN+rVV10", "program": "dft", "energy_above_hull_meV_per_atom": 0, "magnetic_order": "none"}, "notes_on_the_results": {"notes": ["The bands are r²SCAN's, corrected by a fit to HSE06's own levels at 48 k-points. Near the edges the fit misses a point that is left out of it by about 10 meV, on average.", "The bands have a gap of 2.32 eV, against a gap of 1.46 eV in r²SCAN with spin–orbit coupling.", "Within 0.3 eV of their top, the valence bands have maxima at a point near k = (0.49, 0.01, 0.01) (2 valleys), at a point near k = (0.53, 0, 1) (2 valleys, 0.01 eV lower), at a point near k = (0.46, 0.62, 0.01) (4 valleys, 0.13 eV lower) and at the zone-boundary point k = (0.5, 0.5, 0.5) (2 valleys, 0.17 eV lower). Here k is in the reciprocal axes of the conventional cell. Near the conduction band's bottom the fit misses one of HSE06's own levels by 34 meV. Valleys with a barrier of under 15 meV between them count as one.", "The values without an axis are for grains of all orientations side by side. It can conduct under 5% as well along c as it does at best, so the coefficient there is of little use.", "The highest power factor is sought among the dopings of 10¹⁷ to 10²¹ per cm³ that give the coefficient the carriers' own sign, and leave the Fermi level within 0.5 eV of the gap. At 600 and 900 K it is still rising at one of those limits."]}, "run_times": {"this_property": ["r²SCAN single point (16 atoms, 20 k-points): 7 s on 4 vCPUs (AMD EPYC).", "r²SCAN single point (16 atoms, 160 k-points): 9 s on 16 vCPUs (AMD EPYC).", "r²SCAN single point with band energies (16 atoms, 20 k-points, bands at 44 k-points): 10 s on 16 vCPUs (AMD EPYC).", "r²SCAN single point with band energies, 3 runs (16 atoms, 20 k-points): from 7 s (bands at 7 k-points) to 11 s (bands at 29 k-points) on 4 vCPUs (AMD EPYC), summing to 25 s.", "r²SCAN+SOC single point with band energies, 4 runs (16 atoms, 20 k-points): from 13 s (bands at 6 k-points) to 2.0 min (bands at 90 k-points) on 16 vCPUs (Intel Xeon), summing to 3.2 min.", "Gaussian-process model of a hybrid's correction to the bands, 4 runs: 1 to 2 s each on 4 vCPUs (AMD EPYC), summing to 5 s.", "HSE06+SOC single point with band energies, 4 runs (16 atoms, 12 k-points, light settings): from 2.6 min (bands at 12 k-points) to 3.5 min (bands at 9 k-points) on 32 vCPUs (Intel Xeon), summing to 12 min.", "BoltzTraP2, band interpolation and Boltzmann transport (16 atoms, 16 bands, 104 irreducible k-points): 3 s on 4 vCPUs (AMD EPYC).", "BoltzTraP2, band interpolation and search for valleys (16 atoms, 16 bands, 104 irreducible k-points): 2 s on 4 vCPUs (AMD EPYC).", "Together these used 7.3 vCPU-hours."]}}